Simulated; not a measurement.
{"formula": "LaScNi4", "space_group": "F-43m", "property": "orbital make-up of the electronic states", "method": {"name": "r²SCAN, with Löwdin's projections of the states", "program": "our DFT code", "known_error": "In our tests on 61 crystals, our DFT code and VASP agreed within 0.05 eV on a centre and 1 point on a share nine times in ten, but another choice of orbitals often changes a share by 10 to 60% of itself, and typically moves a centre by 0.1 eV, or by 0.3 for an early metal's d and 0.7 for a metal's p."}, "notes": ["Our DFT code projects the states on free atoms' orbitals, made orthogonal by Löwdin's method, and our own script averages over energy, so counts and shares are approximate.", "A shell's centre is the mean energy of the middle 80% of its filled states, over all its element's atoms, and its marks are the means around their 10% and 90% points. Its count includes its share of the bonds, so a formally empty shell has one too.", "Energies are from the Fermi level, and states are counted down to −12 eV, or −17 for La 5d and Sc 3d. A shell may have gaps between its marks, so its centre is a mean and needn't be a level. Weight in a distant band can pull a mark far out, and the centre too.", "Densities of states are of both spins, and are converged to about 5%, except beside narrow peaks and in dips. Those at the Fermi level are averaged over about 0.1 eV, so beside a steep edge they take in its tail.", "The rest of the states lies in shells that aren't named, such as most elements' outer s, or in no orbital, as between the atoms. Most metals' empty p shells aren't projected on, so their neighbours' counts and shares take in part of that weight.", "The d shells of La and Sc are wide enough to take in part of the neighbours' states, so their weight in the filled states and at the Fermi level can be too high.", "The f shell of La is empty in the free atom, so its count is mixed in from other states, and its weight in the filled states and at the Fermi level depends much on the projection."], "structure": {"cell": {"a": 7.092}, "sites": [["La", "4a", 0, 0, 0], ["Sc", "4c", 0.25, 0.25, 0.25], ["Ni", "16e", 0.6235, 0.6235, 0.6235]], "relaxed_in": "r²SCAN", "starting_structure": "a calculated one from the Alexandria database"}, "values": {"filled_shells": {"La 5d": {"electrons_per_atom": 2.9, "centre_eV": -2.8, "lower_mark_eV": -4.7, "upper_mark_eV": -0.7}, "La 4f": {"electrons_per_atom": 0.3, "centre_eV": -1.92, "lower_mark_eV": -3.2, "upper_mark_eV": -0.5}, "Sc 3d": {"electrons_per_atom": 1.8, "centre_eV": -2.44, "lower_mark_eV": -5.4, "upper_mark_eV": -0.6}, "Ni 3d": {"electrons_per_atom": 8.8, "centre_eV": -1.95, "lower_mark_eV": -3.2, "upper_mark_eV": -0.8}}, "states_at_the_fermi_level_per_eV_per_atom": 0.38, "mean_states_per_eV_per_atom_in_ranges_from_the_fermi_level": {"−1.5 to 0 eV": 1.63, "−0.3 to 0 eV": 0.77, "0 to 0.3 eV": 0.33, "0 to 1.5 eV": 0.95}, "shares_at_the_fermi_level_percent": {"Ni 3d": 51, "Sc 3d": 15, "La 5d": 10, "La 4f": 2, "the rest": 22}, "states_at_the_fermi_level_per_eV_per_atom_of_its_element": {"La 5d": 0.24, "La 4f": 0.051, "Sc 3d": 0.34, "Ni 3d": 0.29}}, "ground_state": {"method": "r²SCAN", "program": "our DFT code", "energy_above_hull_meV_per_atom": 62, "magnetic_order": "none"}, "notes_on_the_results": {"notes": ["Within 1.5 eV of the Fermi level the density of states, per eV and atom and averaged over about 0.1 eV, is highest (4.07) at −1.25 eV. It stays above half of that from −1.43 to −1.07 eV. Within 1.5 eV of the Fermi level it is lowest (0.30) at +0.10 eV."]}, "run_times": {"this_property": ["Our DFT code, r²SCAN single point with density of states (6 atoms, 9×9×9 k-mesh, 16×16×16 k-mesh for the density of states): 28 s on 4 vCPUs (AMD EPYC)."]}}